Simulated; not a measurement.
{"formula": "ZnMnS2", "space_group": "R3m", "property": "effective masses", "method": {"name": "r²SCAN without spin–orbit coupling or phonons, as the bare bands' conductivity masses, averaged over each edge's carriers at 300 K", "program": "The DFT code and BoltzTraP2 26.3.1", "known_error": "We have no test on magnets, whose masses depend strongly on the functional."}, "notes": ["A carrier's mass is the harmonic mean over directions.", "The distance to the next band is the least at one k-point, among the states within 0.1 eV of the edge.", "The masses are averaged over magnetic domains.", "The moments are held in their order, which a real crystal may have lost at 300 K. Another order, even of nearly the same energy, can halve or double a heavy mass.", "The magnetic cell is 4 times as large as the crystal's primitive cell. That folds the bands, so the next band can be the same one, brought from another wavevector.", "The remaining notes are on the crystal's structure and ground state.", "r²SCAN can choose the wrong magnetic order, or give one to a crystal that really has none."], "caution": "The crystal's structure or ground state is in some doubt; see the notes after the results.", "values": {"electron_mass_mₑ": 2.1, "electron_masses_by_direction_mₑ": {"in the ab plane": 3.6, "along c": 1.2}, "electron_density_of_states_mass_mₑ": 2.4, "effective_density_of_conduction_states_at_300_K_per_cm3": 9.4e+19, "distance_to_the_next_conduction_band_of_its_spin_eV": 0.07, "hole_mass_mₑ": 1.1, "hole_masses_by_direction_mₑ": {"in the ab plane": 1.8, "along c": 0.65}, "hole_density_of_states_mass_mₑ": 2.1, "effective_density_of_valence_states_at_300_K_per_cm3": 7.4e+19, "distance_to_the_next_valence_band_of_its_spin_eV": 0.18}, "structure": {"cell": {"a": 3.85, "c": 19.146}, "sites": [["Zn", "3a", 0, 0, 0], ["Mn", "3a", 0, 0, 0.4995], ["S", "3a", 0, 0, 0.3733], ["S", "3a", 0, 0, 0.8779]], "relaxed_in": "r²SCAN", "starting_structure": "a calculated one from the Alexandria database"}, "ground_state": {"method": "r²SCAN", "program": "dft", "energy_above_hull_meV_per_atom": 16, "magnetic_order": "antiferromagnetic"}, "notes_on_the_results": {"notes": ["The remaining notes are on the crystal's structure and ground state.", "A non-collinear magnetic order, of which none was calculated, is likely to be lower.", "In its magnetic order, a distortion shifts atoms by up to 0.02 Å, which is averaged out in the structure that is given.", "Without a U, the gap in r²SCAN of a compound with moments on an open d shell can be several times too narrow."]}, "run_times": {"this_property": ["r²SCAN single point with band energies, 6 runs (16 atoms, 128 k-points, spin-polarised): from 13 s (bands at 52 k-points) to 1.8 min (bands at 256 k-points) on 16 vCPUs, summing to 5.8 min.", "BoltzTraP2, band interpolation and Boltzmann transport (16 atoms, 14 bands, 614 irreducible k-points): 22 s on 4 vCPUs (Intel Xeon).", "Together these used 94 vCPU-minutes."]}}